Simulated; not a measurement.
{"formula": "BaSrMnS3", "space_group": "Cmcm", "property": "magnetic ordering temperature, exchange couplings and magnons", "method": {"name": "r²SCAN linear response, with a classical Monte Carlo", "program": "The DFT code and UppASD 6.0.2", "known_error": "On insulators it came within a fifth of the measured ordering temperature for 10 of 16 in our first test, but within a quarter for only 3 of 11 in a second, where it gave 0.5 to 5 times the measured one."}, "notes": ["The spins are turned slightly, with all the electrons free to relax, and the energy is mapped on E = −Σ J e·e over pairs of unit vectors, so a positive J favours parallel spins.", "The magnons are from linear spin-wave theory without anisotropy.", "The response is on a k-mesh of 32 points, with 252 empty bands and a smearing of 0.05 eV.", "The Curie–Weiss temperature is much rougher than an ordering temperature, and can have the wrong sign where couplings compete.", "A coupling's neighbours are the number of such pairs that an atom of its first site has, on average.", "With the same couplings, quantum spins S would have mean-field and Curie–Weiss temperatures (S + 1)/S times as large as these classical ones.", "For Cr, Mn, Fe and Ni, r²SCAN's couplings are about 1.1 to 1.7 times too strong (judging by Alaei et al., arXiv:2504.15764). Classical spins order too low, which partly hides that in the temperature.", "The remaining notes are on the crystal's structure and ground state.", "Without a U, the gap in r²SCAN+rVV10 of a compound with moments on an open d shell can be several times too narrow.", "r²SCAN+rVV10 can choose the wrong magnetic order, or give one to a crystal that really has none."], "values": {"neel_temperature_K": null, "mean_field_temperature_K": 189, "curie_weiss_temperature_K": -245, "model_keeps_the_order": true, "magnon_bandwidth_meV": 23, "fastest_magnon_speed_km_per_s": 14, "slowest_magnon_speed_km_per_s": 1.3, "mean_spins_with_what_they_induce_μB": {"Mn": 4.92}, "chief_couplings": [{"pair": "Mn–Mn", "distance_Å": 4.19, "neighbours": 2, "spins": "opposed", "J_meV": -23.0}, {"pair": "Mn–Mn", "distance_Å": 5.69, "neighbours": 2, "spins": "parallel", "J_meV": -2.7}, {"pair": "Mn–Mn", "distance_Å": 7.07, "neighbours": 4, "spins": "opposed", "J_meV": -2.1}, {"pair": "Mn–Mn", "distance_Å": 7.12, "neighbours": 4, "spins": "half opposed", "J_meV": -0.5}]}, "structure": {"cell": {"a": 4.187, "b": 13.604, "c": 11.254}, "sites": [["Ba", "4c", 0, 0.2522, 0.25], ["Sr", "4a", 0, 0, 0], ["Mn", "4c", 0, 0.5313, 0.25], ["S", "4c", 0, 0.9337, 0.25], ["S", "8f", 0, 0.3624, 0.584]], "relaxed_in": "r²SCAN+rVV10", "starting_structure": "a calculated one from the Open Quantum Materials Database"}, "ground_state": {"method": "r²SCAN+rVV10", "program": "dft", "energy_above_hull_meV_per_atom": 59, "magnetic_order": "antiferromagnetic"}, "notes_on_the_results": {"notes": ["In this calculation it is an insulator.", "All of one atom's couplings add up to: Mn +49.2 meV. In such a sum each counts as positive where it favours this order. The model fades them out between 7 and 14 Å, and each sum is of the faded ones, though the chief couplings are given whole. In the model, parallel spins lie 56 meV per spin above this order, with the structure held.", "In the model this order is stable against every small turn, so no spiral, canting or other order lies lower.", "In a classical Monte Carlo (UppASD) it orders at 23 K, against 189 K in mean field. In one direction the order has next to no stiffness, so the Monte Carlo's figure depends much on the shape of the sample that was simulated, and isn't given as a value."]}, "run_times": {"this_property": ["r²SCAN single point (24 atoms, 24 k-points, spin-polarised, light settings): 9 s on 16 vCPUs (AMD EPYC).", "r²SCAN single point with exchange couplings (24 atoms, 32 k-points, spin-polarised): 3.6 min on 16 vCPUs (AMD EPYC).", "UppASD, classical Heisenberg Monte Carlo temperature scan with the model's ground state and spin waves (4 spins and 140 couplings per cell, supercells of some thousands of spins): 69 s on 16 vCPUs (AMD EPYC).", "Together these used 79 vCPU-minutes."]}}